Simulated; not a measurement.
{"formula": "AgInSnS4", "space_group": "Imma", "property": "Mössbauer parameters", "of": {"nucleus": "119Sn"}, "method": {"name": "r²SCAN", "program": "dft", "known_error": "In our tests its isomer shifts missed 27 measured ones by 0.12 mm/s on average, and its splittings were typically a quarter off, and too large for tin(II)."}, "notes": ["The parameters are for atoms at rest. Velocities are for the γ ray of 23.87 keV. The splitting has the sign of eQVzz, for the excited level's tabulated quadrupole moment Q of −132 mb (Stone, IAEA, INDC(NDS)-0833, 2021).", "The isomer shift is against CaSnO₃ or SnO₂, from the density at the nucleus by a straight line that is fitted to the measured shifts of 27 sites. How well it ranks similar crystals hasn't been tested.", "Spin–orbit coupling is left out, which can move the gradients at and beside In and Sn. In our tests it moved some heavy elements' by next to nothing, and Bi's in Bi₂Se₃ by over half.", "The remaining notes are on the crystal's structure and ground state.", "r²SCAN puts Cu's and Ag's filled d levels too high, so such a compound's gap is typically 0.6 to 1.1 eV too narrow, and can close."], "values": {"sites": {"Sn": {"isomer_shift_mm_per_s": 1.21, "quadrupole_splitting_mm_per_s": 0.37, "Vzz_1e21_V_per_m2": -4.27, "asymmetry": 0.57, "Vzz_axis": "at 13° to its shortest bond (to S)"}}}, "structure": {"cell": {"a": 7.65, "b": 7.657, "c": 10.825}, "sites": [["Ag", "4e", 0, 0.25, 0.6177], ["In", "4a", 0, 0, 0], ["Sn", "4c", 0.25, 0.25, 0.25], ["S", "8h", 0, 0.0186, 0.2457], ["S", "8i", 0.2324, 0.25, 0.014]], "relaxed_in": "r²SCAN", "starting_structure": "a calculated one from the Materials Project"}, "ground_state": {"method": "r²SCAN", "program": "dft", "energy_above_hull_meV_per_atom": 0, "magnetic_order": "none"}, "notes_on_the_results": {"notes": ["By Löwdin's projections, Sn's valence shell holds 1.19 s and 1.94 p electrons, of which the p orbital along the axis of Vzz holds 0.65 electrons, and the two across it 0.64 each on average. These counts move charge from anions to cations, so they compare only between sites with like neighbours, and to about 0.03 electron. In our tests an imbalance of under 0.2 electron followed the gradient poorly. In a few test crystals an s electron was worth about +3.6 mm/s of shift, and a p electron −0.4."]}, "run_times": {"this_property": ["r²SCAN single point with electric field gradients (14 atoms, 5×5×5 k-mesh): 9 s on 4 vCPUs (AMD EPYC).", "r²SCAN single point (14 atoms, 5×5×5 k-mesh): 18 s on 4 vCPUs (AMD EPYC).", "Together these used 1.8 vCPU-minutes."]}}